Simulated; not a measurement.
{"formula": "NiCu7", "space_group": "Fm-3m", "property": "dilute substitutional solute", "of": {"solute": "Ge"}, "method": {"name": "r²SCAN supercell, relaxed in a fixed cell and corrected for its strain", "program": "dft", "known_error": "In pure non-magnetic metals, plain r²SCAN missed 22 measured heats of solution by 0.13 eV on average and up to 0.5, 32 changes of volume by 0.6 Å³ and up to 3.8, with transition metals' the worst, and 18 bindings with a vacancy by 0.07 eV and up to 0.2, and all three heats at saturation were 0.3 to 0.7 eV too high; no compound was checked."}, "notes": ["One atom of Ge took the place of one of Cu or Ni in a supercell of 64 atoms that repeats every 10.1 Å, and the atoms were relaxed in the fixed cell. Each of three unlike sites was calculated.", "An element's sites are numbered in the order in which the structure lists them."], "values": {"replaces": "Cu", "site": ["Cu", "24d", 0, 0.25, 0.25], "heat_of_solution_from_its_element_eV": -0.28, "chemical_potential_of_the_replaced_atom_for_that_heat_from_its_element_eV": 0.0, "heat_of_solution_at_saturation_eV": 0.7, "change_of_volume_Å3_per_solute_atom": 3.0}, "structure": {"cell": {"a": 7.119}, "sites": [["Ni", "4a", 0, 0, 0], ["Cu", "4b", 0.5, 0.5, 0.5], ["Cu", "24d", 0, 0.25, 0.25]], "relaxed_in": "r²SCAN", "starting_structure": "a calculated one from the Alexandria database"}, "ground_state": {"method": "r²SCAN", "program": "dft", "energy_above_hull_meV_per_atom": 6, "magnetic_order": "none"}, "notes_on_the_results": {"notes": ["Its heat of solution on Cu2 is −0.28 eV, counted from Ge (space group Fd-3m), so dissolving it gives off heat. That is for the growth of the host that favours the solute most, with a chemical potential, counted from the element at 0 K, of 0.00 eV for Cu, in equilibrium with elemental Cu. The heat would be 0.00 eV on Ni and 0.20 eV on Cu1, in the growth that favours each. At saturation the heat on Cu2 is 0.70 eV, with chemical potentials, counted from the elements at 0 K, of −0.98 eV for Ge and 0.00 eV for Cu, in equilibrium with elemental Cu, elemental Ni and solid Ni₃Ge from the Materials Project. The higher the heat at saturation, the less dissolves.", "With the Ge on Cu2, relaxing moves the nearest atoms: 2 Ni by 0.05 Å inwards; 10 Cu by 0.03 Å outwards. The Ge stays on the site, and as nearest neighbours has 2 Ni at 2.46 Å and 10 Cu at 2.55 Å. By the cell's stress and the host's bulk modulus, each atom of Ge would swell the crystal by 3.0 Å³, or 26% of a mean atom's volume. This state has no moments, and no run started with one on the solute.", "On Ni the Ge would change the volume by +4.7 Å³, and has 12 Cu at 2.55 Å. On Cu1 it would change the volume by +3.5 Å³, and has 12 Cu at 2.54 Å.", "No site between the atoms was calculated. Each cell was relaxed again after the Ge had been pushed 0.3 Å off its place, so that no symmetry could hold it. That gained no more than 0.02 eV. A lower form may still have been missed. Zero-point motion and the entropy of vibrations are left out."]}, "run_times": {"this_property": ["Choice of a supercell: 3 s on 16 vCPUs (AMD EPYC).", "r²SCAN single point (8 atoms, 12×12×12 k-mesh): 12 s on 4 vCPUs (Intel Xeon 6975P-C).", "r²SCAN single point, 2 runs (8 atoms, 12×12×12 k-mesh): 10 s each on 4 vCPUs (AMD EPYC).", "r²SCAN single point, 6 runs (64 atoms): from 37 s (3×3×3 k-mesh, spin-polarised) to 2.1 min (6×6×6 k-mesh) on 16 vCPUs (AMD EPYC), summing to 6.5 min.", "r²SCAN relaxation in a fixed cell, 9 runs (64 atoms, 3×3×3 k-mesh, 4 steps): 19 s to 2.4 min each on 16 vCPUs (AMD EPYC), summing to 8.5 min.", "Together these used 4.1 vCPU-hours.", "Its runs, timed or not, include those on the perfect crystal, but not any shared ones behind its elements' energies and its competing phases."]}}